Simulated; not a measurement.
{"formula": "Ca2Sn3O8", "space_group": "P6_3mc", "property": "second-order optical susceptibility", "method": {"name": "r²SCAN perturbation theory to third order, for the electrons at low frequency with the ions held", "program": "The DFT code, with our own scripts for the figures over directions", "known_error": "In our tests on 17 crystals with gaps over 1.5 eV in r²SCAN, a main entry was typically 15% from the one measured with infrared light and at worst 3 times it, in NaNO₂, and small entries were far rougher."}, "notes": ["The response has local fields but no excitons, and keeps r²SCAN's own gap, which is about 2.8 eV on its k-mesh, though a mesh can miss the band edges.", "d is half of χ⁽²⁾, in Voigt's notation with x along a and z along c. Symmetry, and Kleinman's at low frequency, gives the entries that aren't listed, and all change sign in the inverted crystal.", "A powder's d is Kurtz and Perry's root mean square over orientations, which ignores phase matching. The largest d is a size, without its sign.", "Where a cation has a lone pair, as Pb, Bi and Sn can, r²SCAN can greatly overstate the polar distortion, as it did in PbTiO₃ and Sn₂P₂S₆.", "The values leave out spin–orbit coupling.", "The remaining notes are on the crystal's structure and ground state.", "The gap in r²SCAN is typically 20 to 30% too narrow, by our tests."], "caution": "The crystal's structure or ground state is in some doubt; see the notes after the results.", "values": {"powder_d_pm_per_V": 0.86, "largest_d_with_pump_and_harmonic_polarised_alike_pm_per_V": 2.1, "light_polarised_for_that_d": "along c", "d_pm_per_V": {"d33": -2.1, "d31": 0.18}, "refractive_indices_for_light_polarised": {"across c": 1.916, "along c": 1.737}, "miller_ratio_pm_per_V": 0.058}, "structure": {"cell": {"a": 6.391, "c": 10.432}, "sites": [["Ca", "2b", "1/3", "2/3", 0], ["Ca", "2b", "1/3", "2/3", 0.3845], ["Sn", "6c", 0.1643, 0.8357, 0.6693], ["O", "2a", 0, 0, 0.065], ["O", "2b", "1/3", "2/3", 0.7772], ["O", "6c", 0.161, 0.839, 0.2626], ["O", "6c", 0.4765, 0.5235, 0.5597]], "relaxed_in": "r²SCAN", "starting_structure": "a calculated one from the Alexandria database"}, "ground_state": {"method": "r²SCAN", "program": "dft", "energy_above_hull_meV_per_atom": 81, "magnetic_order": "none"}, "notes_on_the_results": {"notes": ["Miller's ratio is the powder's d over the cube of the mean linear susceptibility. The run bounds its own numerical error at 0.01 pm/V in an entry of d.", "The remaining notes are on the crystal's structure and ground state.", "Another structure of this formula, one from the Materials Project in space group C2/m, lies 65 meV per atom below the crystal."]}, "run_times": {"this_property": ["r²SCAN DFPT Raman tensors and χ⁽²⁾ with their ground state (26 atoms, 48 k-points, further k-points of its own for the field's response): 2.1 min on 16 vCPUs (Intel Xeon)."]}}